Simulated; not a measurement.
{"formula": "CsNa8B21O36", "space_group": "I-4", "property": "point defect", "of": {"defect": "Be on B's site", "site": ["B", "2c", 0, 0.5, 0.25]}, "method": {"name": "r²SCAN supercell at one k-point, searched from several starting structures in PBEsol, corrected for its size, and set against HSE06's band edges", "program": "VASP 6.6.1, with our DFT code for the band edges and the permittivity, and pydefect 0.10.1 for the correction", "known_error": "Twenty-four acceptors' levels were 0.26 eV from measured ones on average, and mostly too deep, and localised holes were up to 0.8 eV too deep; formation energies were 0.5 eV off for Schottky and Frenkel pairs, nearly all in halides, and a like calculation of neutral oxygen vacancies was 0.8 eV off."}, "notes": ["The remaining notes are on the crystal's structure and ground state.", "The gap in r²SCAN is typically 20 to 30% too narrow, by our tests."], "caution": "Some of these results are doubtful; see the notes after them.", "values": {"host_band_gap_eV": 6.55, "stable_charges": [0, -1], "further_charges_may_be_stable": true, "transition_levels": [{"charges": "0/-1", "above_valence_band_eV": 2.12, "below_conduction_band_eV": 4.44, "kind": "hole localised at the defect"}], "formation_energy_with_fermi_level_at_valence_band_top_eV": {"0": 1.03, "-1": 3.15}, "formation_energy_with_fermi_level_in_mid_gap_eV": -0.13, "growth_for_these_energies": {"favours_the_defect": "most", "chemical_potentials_from_elements_at_0_K_eV": {"Be": -4.86, "B": -5.0}, "in_equilibrium_with": ["O₂ gas at 1000 K and 1 bar", "solid Cs₂Na₂B₁₀O₁₇ from the Materials Project", "solid BeO from the Materials Project", "solid Na₂BeB₂O₅ from the Materials Project"]}, "unpaired_electrons": {"0": 1, "-1": 0}, "capture_of_a_carrier": {"charge_before": 0, "captures": "electron", "zero_phonon_line_eV": 4.44, "relaxation_energy_eV": 1.53, "mean_phonon_energy_meV": 116, "huang_rhys_factor": null, "classical_barrier_to_nonradiative_capture_eV": 1.39, "emission_peak_if_radiative_eV": 2.91, "emission_width_at_300_K_eV": 1.0}}, "structure": {"cell": {"a": 15.045, "c": 6.599}, "sites": [["Cs", "2a", 0, 0, 0], ["Na", "8g", 0.1025, 0.3925, 0.9528], ["Na", "8g", 0.1734, 0.2119, 0.262], ["B", "2c", 0, 0.5, 0.25], ["B", "8g", 0.0177, 0.7851, 0.4811], ["B", "8g", 0.0463, 0.7374, 0.8413], ["B", "8g", 0.0878, 0.6135, 0.0722], ["B", "8g", 0.1044, 0.2131, 0.7226], ["B", "8g", 0.1182, 0.7688, 0.1728], ["O", "8g", 0.0258, 0.4225, 0.3735], ["O", "8g", 0.0414, 0.8021, 0.2892], ["O", "8g", 0.0501, 0.2436, 0.8709], ["O", "8g", 0.0559, 0.6407, 0.8878], ["O", "8g", 0.0708, 0.1952, 0.5305], ["O", "8g", 0.0722, 0.7503, 0.626], ["O", "8g", 0.1034, 0.7909, 0.9629], ["O", "8g", 0.1286, 0.6708, 0.2031], ["O", "8g", 0.193, 0.2024, 0.7541]], "relaxed_in": "r²SCAN", "starting_structure": "a calculated one from the Open Quantum Materials Database"}, "ground_state": {"method": "r²SCAN", "program": "our DFT code", "energy_above_hull_meV_per_atom": 0, "magnetic_order": "none"}, "notes_on_the_results": {"notes": ["Charges from +1 to −1 were calculated, in a supercell of 132 atoms whose images lie 11.1 Å apart. There, at one mean-value k-point, away from Γ, VASP relaxed twelve defect structures with PBEsol, and then, with r²SCAN, the best at each charge that the defect held. A relaxation stops, often at its first step in the second functional, once it is predicted to gain under 4 meV more in the first or 8 meV in the second, and that gain is counted. One that runs out of steps may have up to 50 meV left. The size correction (after Kumagai and Oba) uses a static permittivity of 7.7 to 8.4 by axis. Of three sites it is on the one that is lowest at a charge of −1, by 0.47 and 0.82 eV in PBEsol. Its other charges were started only there, and on another site its levels may differ. Of the six sites that B has, only three were calculated.", "Aligned by the mean electrostatic potential, HSE06's valence-band top lies 0.90 eV below r²SCAN's, and its conduction-band bottom 0.18 eV above r²SCAN's, whose gap is 5.48 eV with the supercell's settings. Unless it is said below, a deep level stays put while those edges move, so its depth changes by that edge's shift.", "At the level (0/−1) the hole is localised on a single O (one with 1 B, 1 Be and 1 Na neighbours). Its energy is taken from the orbital that it empties, in the distorted cell with that orbital filled, since r²SCAN would spread it out, and moves with the valence-band top from r²SCAN to HSE06. It isn't known whether the defect can turn positive, since no starting structure put a second hole into the first one's distortion.", "At a charge of −1, it has 4 O at 1.63 Å, where B had 4 O at 1.47 Å. At a charge of 0 the defect has the localised hole. 81% of its orbital is on one O. The O's bond to B, of 1.34 Å, lengthens by 0.07 Å, its bond to Be, of 1.63 Å, lengthens by 0.16 Å, and its bond to Na, of 2.27 Å, lengthens by 0.10 Å. Farther out, one Cs at 6.73 Å moves most, by 0.40 Å.", "At a charge of 0 the defect can capture an electron from the conduction-band bottom, which frees 4.44 eV. The atoms then move, by 6.1 amu^½ Å in mass-weighted distance, and give 1.53 eV to phonons, so the emission peaks at 2.91 eV. Of that relaxation, 0.50 eV is the correction for the cell's size, mostly for the ions' polarisation beyond it. The motion and its forces are only those within the cell. By the forces that set off that motion, the phonons' mean energy is 116 meV, and so the Huang–Rhys factor is 13. That makes the band 0.99 eV wide at half its height in the cold, and 1.00 eV at 300 K. The two states' parabolas cross 1.4 eV up, which is the classical barrier to capture without light. Any error in HSE06's gap passes into these energies. Stiff modes rule the phonons' mean energy, and far softer ones the atoms' motion, so that Huang–Rhys factor can't be trusted. In our tests in GaN, this method's emission peaks were 0.15 to 0.9 eV too low.", "By this method a hole also traps itself in the perfect crystal, by 1.43 eV, so no more than the rest of its depth binds it to the defect.", "With the Fermi level at the valence-band top, the formation energy is 2.25 eV at a charge of +1. By these runs that charge is never stable, and in a larger cell the defect may not keep it.", "O₂ is taken as no richer than at 1000 K and 1 bar, and all else is at 0 K. With the Fermi level less than 3.41 eV below the conduction-band bottom its energy is below zero, so it would form until it had pushed the Fermi level back.", "Only the nearest neighbours are listed, so longer bonds may be left out. HSE06 often makes so wide a gap too narrow, by a few tenths of an eV or, in the widest, by over 2 eV, so levels may lie further from one edge or both than is given, and one just inside the true gap may be missed. The edges' error also passes into the formation energies of charged states, and of those with a shallow or localised carrier."]}, "run_times": {"this_property": ["Our DFT code, r²SCAN single point (66 atoms, 24 k-points): 8 s on 16 vCPUs (AMD EPYC).", "Our DFT code, HSE06 single point (66 atoms, 3×3×3 k-mesh): 4.5 min on 32 vCPUs (Intel Xeon).", "Our DFT code, r²SCAN single point with band energies (66 atoms, 24 k-points, bands at 4 k-points): 14 s on 16 vCPUs (AMD EPYC).", "Our DFT code, r²SCAN DFPT Γ-point phonons, permittivity and Born charges with their ground state (66 atoms, 24 k-points): 1.9 h on 16 vCPUs (AMD EPYC).", "pydefect, finite-size charge corrections, 18 runs: 2 to 4 s each on 4 vCPUs, summing to 50 s.", "Its runs, timed or not, include those on the perfect crystal, and any on an element, but not those behind its hull of competing phases."]}}